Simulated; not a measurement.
{"formula": "YAgUS4", "space_group": "Imma", "property": "Bader charges", "method": {"name": "r²SCAN+rVV10, with Bader's analysis of the density", "program": "our DFT code", "known_error": "In our tests on over 100 crystals, our DFT code's and VASP's mean charges of an element differed by 0.01 e in the median, and by about 0.3 e at most, in perchlorates, where our DFT code's match a calculation with all the electrons."}, "notes": ["Sites are numbered by element in the order of the structure's list, and are given only where an element's atoms differ by 0.05 e or more.", "A Bader charge is not an oxidation state: in a salt it's usually smaller, and in an alloy it also counts how the atoms share the space.", "Our own script averages the atoms' charges, and gives any maximum of the density on a bond between two like atoms of a non-metal or metalloid to those atoms.", "Electrons between the atoms, as in an electride, count as an atom's unless the density has a maximum there.", "The values leave out spin–orbit coupling.", "The remaining notes are on the crystal's structure and ground state.", "A partly filled 5f shell has several states in r²SCAN, and a calculation can end in one that is up to 0.1 eV per atom above the lowest, with another gap and another ranking of the magnetic orders.", "The ground state's moments on uranium are the spins alone, without the orbital moments that spin–orbit coupling brings. The real moments on uranium, and their order, may be quite different, or they may vanish.", "r²SCAN puts the filled 5f levels of uranium too high and the empty ones too low, which can close a gap, and then makes its magnetic order unreliable.", "r²SCAN+rVV10 can give a metal moments that are too large, or that the real one lacks, and can choose the wrong order."], "caution": "The crystal's structure or ground state is in some doubt; see the notes after the results.", "values": {"mean_charges_e": {"Ag": 0.51, "Y": 2.01, "U": 2.12, "S": -1.16}, "charges_of_unlike_sites_e": {"S1": -1.19, "S2": -1.13}, "mean_basin_volumes_Å3": {"Ag": 23.6, "Y": 14.3, "U": 19.6, "S": 29.7}}, "structure": {"cell": {"a": 7.819, "b": 8.082, "c": 11.168}, "sites": [["Ag", "4e", 0, 0.25, 0.6326], ["Y", "4c", 0.25, 0.25, 0.25], ["U", "4a", 0, 0, 0], ["S", "8h", 0, 0.0153, 0.2408], ["S", "8i", 0.2332, 0.25, 0.0054]], "relaxed_in": "r²SCAN+rVV10", "starting_structure": "a calculated one from the Alexandria database"}, "ground_state": {"method": "r²SCAN+rVV10", "program": "our DFT code", "energy_above_hull_meV_per_atom": 37, "magnetic_order": "ferromagnetic", "kind_of_order_is_decided_in_this_method": false}, "notes_on_the_results": {"notes": ["The remaining notes are on the crystal's structure and ground state.", "The magnetic order is undecided, since the lowest states are too close to rank with confidence.", "The ground state's bands, in r²SCAN+rVV10, touch or overlap only slightly, and that functional can close a real gap."]}, "run_times": {"this_property": ["Our DFT code, r²SCAN+rVV10 single point with Bader charges (14 atoms, 360 k-points, spin-polarised): 2.1 min on 16 vCPUs (Intel Xeon)."]}}